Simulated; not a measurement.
{"formula": "AgGaTe2", "space_group": "I-42d", "property": "the electronic and static permittivities, Born charges and optical vibrations at Γ", "method": {"name": "the dielectric response, starting from the crystal as relaxed in r²SCAN+D3", "program": "our DFT code", "as_run": ["Our DFT code calculated the response to a field and the vibrations at Γ by perturbation theory in r²SCAN+D3, for the relaxed crystal. The k-mesh may be coarse for the vibrations. It wasn't refined further, since a small error in their forces would change the static permittivity by under 4%."], "in_general": "Perturbation theory gives the electronic permittivity and, except in most magnets, the Born charges. Where it can't take the ground state's functional, another stands in. Harmonic vibrations give the ions' part. Against measurements, r²SCAN's electronic permittivity was typically 5% off (HSE06's 2%), at worst 31% high or 66% low, and the top frequency 3%. Across 120 crystals, r²SCAN's static permittivity was typically 4% off below 20, and 21% above. Our DFT code gives the electrons' response and force constants. A repeat uses VASP. Our own scripts take slopes where runs give only forces or Berry phases, impose symmetry and sum rules, find the modes, and apply Gonze and Lee's formulas.", "caveats": ["In our tests r²SCAN's ε∞ was 7% above measurement in GaAs, but 29% in Cu₂O, whose band edge has d states."]}, "caution": "Some of these results are doubtful; see the notes after them.", "values": {"electronic_permittivity": null, "static_permittivity": null, "refractive_index": null, "birefringence": null, "lowest_optical_vibration_at_Γ_in_cm⁻¹": null, "highest_vibration_at_Γ_without_the_longitudinal_shift_in_cm⁻¹": null, "highest_vibration_at_Γ_with_the_longitudinal_shift_in_cm⁻¹": null}, "structure": {"cell": {"a": 6.326, "c": 12.046}, "sites": [["Ag", "4a", 0, 0, 0], ["Ga", "4b", 0, 0, 0.5], ["Te", "8d", 0.2689, 0.25, 0.125]], "relaxed_in": "r²SCAN+D3", "starting_structure": "a measured one from the Crystallography Open Database"}, "notes_on_the_results": {"notes": ["Our DFT code calculated the response to a field and the vibrations at Γ by perturbation theory in r²SCAN+D3, for the relaxed crystal. The k-mesh may be coarse for the vibrations. It wasn't refined further, since a small error in their forces would change the static permittivity by under 4%.", "This tool's values are printed only as calculated, and are too unsure to count as results. The response to a field didn't converge with the k-points. Our DFT code puts the error of ε∞ at 0.79.", "Electronic permittivity ε∞, with the ions held: 9.87 in the plane of a and b and 10.03 along c, with a mean of 9.93. Well below the gap and above the vibrations, the mean gives a refractive index of 3.150, and the birefringence is 0.024, with the higher index for a field along c. In r²SCAN+D3, whose gaps are usually too narrow, the least direct gap is only 0.81 eV, so the index and the figures that follow from it may be too large. In our tests r²SCAN's ε∞ was 7% above measurement in GaAs, but 29% in Cu₂O, whose band edge has d states.", "Born charges in e, as means over directions: Ag +1.08, Ga +2.59, Te −1.84 (principal values −2.59, −1.59 and −1.34).", "Static permittivity, with the ions free and the cell held: 11.8 in the plane of a and b and 12.3 along c, with a mean of 12.0. Of the 2.08 that the ions add to the mean, 0.54 comes from the vibration at 206 cm⁻¹ (kinetic energy 76% Ga and 24% Te), 0.48 from that at 199 cm⁻¹ (56% Ga and 44% Te) and 0.39 from that at 199 cm⁻¹ (60% Ga and 40% Te). The lowest vibration that adds 0.1 or more is at 116 cm⁻¹ (61% Ag, 27% Te and 12% Ga), and adds 0.18. The polar vibrations' mean frequency, weighted by what each adds and taken over inverse squares, is 168 cm⁻¹. That leaves out those under 116 cm⁻¹, which together add only 0.06.", "Optical vibrations at Γ, without the longitudinal shift, in cm⁻¹: 28* (×2), 53*, 57, 66* (×2), 116* (×2), 125, 130, 131, 135*, 139* (×2), 144, 199* (×2), 199*, 204, 206* (×2). Those marked * are infrared-active. The lowest one's kinetic energy is 54% Ag and 42% Te, and the highest one's 76% Ga and 24% Te. With the field that a long polar wave brings, the highest frequency in any direction is 218 cm⁻¹."], "on_the_method": {"caveats": ["This tool's values are printed only as calculated, and are too unsure to count as results.", "In r²SCAN+D3, whose gaps are usually too narrow, the least direct gap is only 0.81 eV, so the index and the figures that follow from it may be too large."]}}, "run_times": {"this_calculation": ["Our DFT code, r²SCAN+D3 DFPT Γ-point phonons, permittivity and Born charges with their ground state (8 atoms, 5×5×5 k-mesh, 10×10×10 k-mesh for the field's response in a reduced basis): 4.4 min on 16 vCPUs (AMD EPYC).", "Our DFT code, r²SCAN+D3 DFPT permittivity and Born charges with their ground state (8 atoms, 392 k-points, 896-point k-mesh for the field's response in a reduced basis): 8.7 min on 16 vCPUs (AMD EPYC).", "Together these used 3.5 vCPU-hours."]}}